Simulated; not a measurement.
{"formula": "Ba6AuP2N", "space_group": "P2_1/c", "property": "band gap", "method": {"name": "HSE06, without phonons or spin–orbit coupling, but for the values that name the coupling", "program": "dft", "known_error": "In our tests HSE06 closed several narrow gaps, of up to 0.3 eV, and an optical one of 0.75 eV. A zero can also be false where the real crystal has a lower symmetry."}, "notes": ["The calculation keeps the crystal's symmetry, so it could miss a gap that needs orbitals or charges to order, or atoms to pair.", "The change that spin–orbit coupling makes to the gap is from HSE06 made self-consistent with it.", "A gap that the coupling opens usually lies between inverted bands."], "caution": "The crystal's structure or ground state is in some doubt; see the notes after the results.", "values": {"band_gap_eV": 0.0, "band_gap_with_spin_orbit_eV": 0.08}, "structure": {"cell": {"a": 7.584, "b": 8.354, "c": 12.709, "beta": 122.48}, "sites": [["Ba", "4e", 0.139, 0.1684, 0.4371], ["Ba", "4e", 0.2704, 0.7078, 0.4206], ["Ba", "4e", 0.4305, 0.0654, 0.2757], ["Au", "2a", 0, 0, 0], ["P", "4e", 0.1876, 0.1006, 0.7378], ["N", "2d", 0.5, 0, 0.5]], "relaxed_in": "r²SCAN+rVV10", "starting_structure": "a calculated one from the Alexandria database"}, "ground_state": {"method": "r²SCAN+rVV10", "program": "dft", "energy_above_hull_meV_per_atom": 79, "band_gap_eV": 0.0, "band_gap_with_spin_orbit_eV": 0.0, "magnetic_order": "none"}, "notes_on_the_results": {"notes": ["The bands touch, cross or nearly do, so any gap is under 0.05 eV.", "The band edges aren't followed once the gap has closed, so how far the bands overlap or have crossed is unknown.", "The remaining notes are on the crystal's structure and ground state.", "The ground state's bands, in r²SCAN+rVV10, touch or overlap only slightly, and that functional can close a real gap."]}, "run_times": {"this_property": ["HSE06 single point with band energies (20 atoms, 18 k-points, bands at 12 k-points): 71 s on 32 vCPUs (Intel Xeon).", "HSE06+SOC single point with band energies, 4 runs (20 atoms, 18 k-points): from 10 min (bands at 3 k-points) to 30 min (bands at 21 k-points) on 16 vCPUs (Intel Xeon), summing to 93 min.", "Together these used 25 vCPU-hours."]}}